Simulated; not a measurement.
{"series": "Core levels after adsorption of the compounds MF4 on bare α-Al₂O₃(0001)", "what_changes": "the central atom M", "about": "These values are gathered from the members' own records, and the series may have further members that aren't given here. A pair of members is compared in the methods that have both. The methods disagree on it if two put it in opposite orders, each by more than any stated margin, and it's otherwise too close to tell if one is within that margin. Signs are counted likewise. A percentage is null where the mean size is within the margin. Agreement between methods doesn't show that they're right.", "quantities": [{"quantity": "F 1s binding energy from the clean face's vacuum level, in eV", "methods_and_checks": ["Plane-wave PAW DFT in VASP 6.6.1, as the difference of total energies with and without a core hole, corrected on a surface for the hole's periodic images. Each functional takes the same structure, which r²SCAN+rVV10 in our DFT code relaxed, mostly from a learned potential's proposal. Each element's binding energies are tied to one measured line, so the functionals' agreement on their size shows little, and it's their changes between members that test them. The runs have a frozen core, and on our test molecules r²SCAN's 2p shifts of Al, Si, P and S were on average 6 to 7% larger than all-electron PySCF's, by up to 0.6 eV, and some metals' were off by as large a share or more. A small shift whose initial- and final-state parts nearly cancel can be off by a larger one. A member with unlike atoms of an element gives the sort that its note names. Unless the quantity names an element, that atom can be of another element from one member to the next, as the one that binds comes first. Outside metals each face has its own zero, its vacuum level, so a change of binding energy between faces includes that of their potentials, and spectra wouldn't show it as it stands. Members can differ in their site and coverage, and their own records have the known errors."], "members": [{"member": "CF4", "note": "1s of F in CF4, bonded to C, and to Al of the surface; its sort is unchecked against measurements", "r²SCAN": 695.23, "HSE06": 695.23, "PBEsol": 695.08}, {"member": "SiF4", "note": "1s of F in SiF4, bonded to Si, and to Al of the surface; the mean of 1 at 692.15 and 1 at 692.75 in r²SCAN; its own record has a doubt; its sort is unchecked against measurements", "r²SCAN": 692.45, "HSE06": 692.35, "PBEsol": 692.38}, {"member": "SF4", "note": "1s of F in SF4, bonded to Al of the surface; its own record has a doubt; its sort is unchecked against measurements. Its energy was slow to settle, probably as electrons drifted into a level that the hole pulls down, so every functional's value may include some or all of that transfer.", "r²SCAN": 690.84, "HSE06": 690.8, "PBEsol": 690.83}, {"member": "TiF4", "note": "1s of F in TiF4, bonded to Ti, and to Al of the surface; its own record has a doubt; its sort is unchecked against measurements", "r²SCAN": 691.18, "HSE06": 691.17, "PBEsol": 691.14}], "agreement": {"margin": 0.1, "all methods": {"on_each_member's_sign": {"agree": 4, "disagree": 0}, "on_each_pair's_order": {"agree": 6, "disagree": 0}}, "HSE06 against r²SCAN": {"on_each_member's_sign": {"agree": 4, "disagree": 0}, "on_each_pair's_order": {"agree": 6, "disagree": 0}, "mean_difference": -0.0375, "mean_absolute_difference_as_percent_of_the_mean_size": 0.0, "mean_absolute_difference_in_changes_between_members_as_percent_of_their_mean_size": 2.3}, "PBEsol against r²SCAN": {"on_each_member's_sign": {"agree": 4, "disagree": 0}, "on_each_pair's_order": {"agree": 6, "disagree": 0}, "mean_difference": -0.0675, "mean_absolute_difference_as_percent_of_the_mean_size": 0.0, "mean_absolute_difference_in_changes_between_members_as_percent_of_their_mean_size": 3.1}}}, {"quantity": "shift of the named atom's line from the free molecule's, in eV", "methods_and_checks": ["Plane-wave PAW DFT in VASP 6.6.1, as the difference of total energies with and without a core hole, corrected on a surface for the hole's periodic images. Each functional takes the same structure, which r²SCAN+rVV10 in our DFT code relaxed, mostly from a learned potential's proposal. Each element's binding energies are tied to one measured line, so the functionals' agreement on their size shows little, and it's their changes between members that test them. The runs have a frozen core, and on our test molecules r²SCAN's 2p shifts of Al, Si, P and S were on average 6 to 7% larger than all-electron PySCF's, by up to 0.6 eV, and some metals' were off by as large a share or more. A small shift whose initial- and final-state parts nearly cancel can be off by a larger one. A member with unlike atoms of an element gives the sort that its note names. Unless the quantity names an element, that atom can be of another element from one member to the next, as the one that binds comes first. Outside metals each face has its own zero, its vacuum level, so a change of binding energy between faces includes that of their potentials, and spectra wouldn't show it as it stands. Members can differ in their site and coverage, and their own records have the known errors."], "members": [{"member": "CF4", "note": "1s of F in CF4, bonded to C, and to Al of the surface; counted from free CF4's F bonded to C; its sort is unchecked against measurements", "r²SCAN": -0.16, "HSE06": -0.19, "PBEsol": -0.25}, {"member": "SiF4", "note": "2p3/2 of Si in SiF4, bonded to 4 F, and to O of the surface; counted from free SiF4's Si bonded to 4 F; its own record has a doubt; its sort is unchecked against measurements", "r²SCAN": -1.92, "HSE06": -1.95, "PBEsol": -1.96}, {"member": "TiF4", "note": "2p3/2 of Ti in TiF4, bonded to 4 F, and to 3 O of the surface; counted from free TiF4's Ti bonded to 4 F; its own record has a doubt; its sort is unchecked against measurements. Its energy was slow to settle, probably as electrons drifted into a level that the hole pulls down, so every functional's value may include some or all of that transfer. Its values, but for PBEsol's, are from a second start, which stops sooner, with less transfer of electrons, and where a transfer is real the first may be the better.", "HSE06": -2.75, "PBEsol": -2.99}]}, {"quantity": "shift from the substrate's own line, of a surface atom that the species has changed, in eV", "methods_and_checks": ["Plane-wave PAW DFT in VASP 6.6.1, as the difference of total energies with and without a core hole, corrected on a surface for the hole's periodic images. Each functional takes the same structure, which r²SCAN+rVV10 in our DFT code relaxed, mostly from a learned potential's proposal. Each element's binding energies are tied to one measured line, so the functionals' agreement on their size shows little, and it's their changes between members that test them. The runs have a frozen core, and on our test molecules r²SCAN's 2p shifts of Al, Si, P and S were on average 6 to 7% larger than all-electron PySCF's, by up to 0.6 eV, and some metals' were off by as large a share or more. A small shift whose initial- and final-state parts nearly cancel can be off by a larger one. A member with unlike atoms of an element gives the sort that its note names. Unless the quantity names an element, that atom can be of another element from one member to the next, as the one that binds comes first. Outside metals each face has its own zero, its vacuum level, so a change of binding energy between faces includes that of their potentials, and spectra wouldn't show it as it stands. Members can differ in their site and coverage, and their own records have the known errors."], "members": [{"member": "CF4", "note": "2p3/2 of surface Al bonded to 3 O, and to F of the species; its sort is unchecked against measurements", "r²SCAN": 0.4, "HSE06": 0.48, "PBEsol": 0.48}, {"member": "SiF4", "note": "1s of surface O bonded to 2 Al, and to Si of the species; its own record has a doubt; its sort is unchecked against measurements", "r²SCAN": 2.3, "HSE06": 2.35, "PBEsol": 2.19}, {"member": "SF4", "note": "1s of surface O bonded to 3 Al, and to S of the species; its own record has a doubt; its sort is unchecked against measurements", "r²SCAN": 1.17, "HSE06": 1.22, "PBEsol": 1.14}, {"member": "TiF4", "note": "1s of surface O bonded to 3 Al, and to Ti of the species; its own record has a doubt; its sort is unchecked against measurements", "r²SCAN": 1.07, "HSE06": 1.16, "PBEsol": 1.03}], "agreement": {"margin": 0.1, "all methods": {"on_each_member's_sign": {"agree": 4, "disagree": 0}, "on_each_pair's_order": {"agree": 5, "disagree": 0, "too_close_to_tell": 1}}, "HSE06 against r²SCAN": {"on_each_member's_sign": {"agree": 4, "disagree": 0}, "on_each_pair's_order": {"agree": 5, "disagree": 0, "too_close_to_tell": 1}, "mean_difference": 0.0675, "mean_absolute_difference_as_percent_of_the_mean_size": 5.5, "mean_absolute_difference_in_changes_between_members_as_percent_of_their_mean_size": 2.6}, "PBEsol against r²SCAN": {"on_each_member's_sign": {"agree": 4, "disagree": 0}, "on_each_pair's_order": {"agree": 5, "disagree": 0, "too_close_to_tell": 1}, "mean_difference": -0.025, "mean_absolute_difference_as_percent_of_the_mean_size": 5.3, "mean_absolute_difference_in_changes_between_members_as_percent_of_their_mean_size": 10.0}}}]}